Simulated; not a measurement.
{"material": "amorphous SiO₂/largely crystalline HfO₂ with an oxide layer of 50% La and 50% W, at 10.9×10¹⁴ cations/cm²", "family": "thinner and thicker dipole layers between amorphous silica and largely crystalline hafnia", "design": {"dopant": "W", "codopant": "La", "share": 50, "cations": 12}, "added_cations_1e14_per_cm2": {"La": 5.44, "W": 5.44}, "method": "Learned potentials made this structure. NEP89 quenched the two films, and PET-MAD relaxed them, and then, with every mass set to 25 u, melted the middle of the stack at 5000 K, held it at 3200 K for 4.5 ps, cooled it to 1400 K in 9 ps and then to 100 K, and relaxed it. r²SCAN at 500 eV (PAW, Γ point, dipole correction) then relaxed it for up to 12 steps, towards 0.12 eV/Å. Atoms tagged 0 stayed where the potentials put them, and those tagged 2 moved as one body. The undoped stacks' and crystalline oxides' values were calculated beforehand in the DFT code, with the same PAW files. A threshold shift is the vacuum step of a blank, which is the same stack with a layer of HfO₂, less this stack's. The blank's layer has as many cations as this one. What HSE06 adds to the blank is taken from a blank with eight. No cell was tested for whether bonds still join the silica to the hafnia.", "check_against_measurements": "At this dose the method failed its check. With La, Al and Y, mean shifts from the blank were 0.37 V off, where predicting no shift gives 0.29, though the three came out in the measured order. From the stack with no layer, which wasn't the check's zero, they were 0.20 V off. The measured values were interpolated or scaled from other doses, and the other elements and quantities are unchecked at this one. Measured with La alone, in other stacks: −55 mV for each 10¹⁴/cm² (Suarez-Segovia et al., IEEE Electron Device Letters), and −0.35 V from a cap of unknown dose (Sato et al., VLSI Symposium 2008). No measured shift was compared for W.", "limits": "There is no silicon channel, gate metal or fixed charge, and the layer was put at the interface by hand. The potentials have no explicit long-range electrostatics. PET-MAD's energies favour large dipoles more than r²SCAN's do, so it probably exaggerates differences between layers. The slab's free faces can set its gap. The melt's height is fixed by an assumed volume for each oxide, which the added thickness mostly repeats.", "note": "This is one small glass. Its step scatters from glass to glass by 0.6 to 1.2 V, depending on the layer, so only the mean of many is a prediction. A state's shares are as the DFT code divides it among the atoms, and another division would give other shares.", "zero_of_the_shifts": "The blank only adds HfO₂ to HfO₂, which should shift nothing, yet its vacuum step lies 0.41 ± 0.05 V from that of the stack with no layer, for an unknown cause. So the zero of these shifts is unsure by about that much, and those from the blank were mostly more negative than the measured ones.", "threshold_shift_of_all_cells_V": {"mean": -0.725, "standard_error": 0.071, "cells": 125, "mean_from_the_stack_with_no_layer": -0.318}, "r2SCAN": {"vacuum_step_hafnia_less_silica_eV": -1.001, "slab_gap_eV": 2.719, "highest_filled_state_shares": {"O": 0.95, "Si": 0.03, "Hf": 0.0, "W": 0.0, "La": 0.01}, "lowest_empty_state_shares": {"O": 0.4, "Si": 0.01, "Hf": 0.01, "W": 0.56, "La": 0.03}, "threshold_shift_V": -0.937, "largest_force_left_eV_per_angstrom": 0.111, "dopants": {"La": {"effective_coordination_number": 5.43, "oxygen_bond_angstrom": 2.431, "share_of_its_oxygens_on_Si": 0.31, "share_of_its_oxygens_on_Hf": 0.41}, "W": {"effective_coordination_number": 4.54, "oxygen_bond_angstrom": 1.833, "share_of_its_oxygens_on_Si": 0.12, "share_of_its_oxygens_on_Hf": 0.32}}, "Si_O_Si_bridges": 43, "oxygens_on_one_Si": 11, "O_O_bonds": 0}, "structure_from_the_learned_potentials": {"cell_angstrom": [10.5, 10.5, 32.0], "elements": "O O Si O O O O Si O O O Si O O O Si O Si Si O O O O O O O Si O Si Si O O O Si O O Si O Si O Si O O O O Si O O Si O Si O O O O Si O O Si O O Si Si O O Si Si O Si Si O O O Hf O Hf O Hf Hf Hf Hf Hf O O O O O Hf O O O O O O O Hf O Hf O Hf O Hf O O Hf O Hf O Hf O O O Hf O O O O Hf O O O O O Hf O Hf Hf O O O Hf O Hf O O O O Hf O Hf O O O O O W O O W O La O La O O W O O O O O O O W O W La O W O La O O O O O La O O O O La O", "tags": "011101100111100111110100110110010101000001100110000011000111101100001101111222121222221211121211222122211122121111222122121211211211111122222121111111111111111111111111111111111111111", "positions_angstrom": [[8.967, 6.445, 8.296], [10.24, 3.66, 12.364], [1.273, 3.148, 12.023], [4.986, 6.843, 9.786], [9.405, 0.626, 8.182], [9.782, 8.4, 12.141], [9.173, 4.895, 10.394], [9.169, 3.607, 6.428], [5.308, 5.463, 5.469], [5.408, 10.469, 11.56], [7.355, 9.156, 12.675], [8.396, 8.847, 11.439], [2.921, 6.564, 11.407], [7.286, 8.563, 8.06], [1.901, 3.538, 7.709], [1.899, 0.394, 11.169], [8.608, 10.348, 10.774], [2.055, 4.308, 9.125], [9.568, 0.76, 9.796], [2.735, 9.698, 9.902], [4.008, 9.13, 7.549], [3.642, 4.67, 9.241], [6.119, 5.39, 7.901], [0.86, 5.498, 8.97], [5.114, 7.839, 12.201], [3.933, 3.946, 19.309], [3.455, 10.267, 8.545], [7.199, 0.305, 18.68], [4.513, 6.594, 11.341], [6.698, 5.622, 6.35], [3.082, 10.198, 5.387], [0.627, 0.486, 10.109], [2.336, 0.606, 7.721], [5.725, 9.27, 12.615], [7.866, 4.524, 6.002], [1.111, 1.549, 12.28], [9.377, 0.523, 6.556], [7.292, 7.122, 5.994], [1.704, 3.716, 6.107], [3.676, 7.601, 5.254], [1.979, 0.696, 6.126], [4.08, 4.876, 14.899], [7.533, 3.667, 12.079], [3.804, 6.419, 7.433], [4.608, 0.813, 9.067], [5.889, 3.681, 11.924], [3.236, 1.348, 11.198], [8.884, 2.026, 6.103], [8.414, 7.812, 8.971], [9.402, 3.874, 8.013], [4.685, 5.792, 8.625], [0.396, 0.261, 5.978], [1.588, 3.504, 10.45], [2.447, 3.792, 12.943], [2.661, 4.949, 5.544], [9.754, 5.168, 8.918], [0.123, 4.007, 5.745], [9.139, 2.251, 10.369], [8.216, 10.235, 17.479], [5.336, 5.192, 11.728], [7.714, 7.746, 10.458], [7.172, 8.71, 6.426], [8.984, 3.565, 11.307], [5.538, 2.571, 10.791], [8.358, 9.813, 6.057], [4.127, 9.036, 5.933], [3.829, 6.07, 5.851], [2.122, 2.226, 5.55], [3.694, 3.647, 13.982], [4.748, 1.153, 10.659], [5.762, 9.239, 5.76], [9.842, 8.515, 9.271], [3.43, 8.09, 16.306], [7.329, 3.141, 21.341], [8.538, 4.044, 17.152], [3.842, 9.432, 25.212], [0.341, 5.551, 26.692], [2.089, 1.596, 26.315], [3.695, 8.447, 21.337], [7.338, 4.188, 25.222], [5.6, 5.75, 22.659], [2.091, 6.848, 26.32], [9.08, 5.598, 24.74], [7.342, 7.996, 26.746], [9.078, 0.348, 24.728], [0.34, 7.994, 26.742], [3.847, 9.662, 23.025], [0.34, 4.185, 25.217], [7.36, 9.743, 22.958], [2.056, 9.828, 21.109], [5.442, 1.772, 20.806], [5.593, 8.318, 24.931], [5.596, 4.301, 21.27], [2.089, 5.597, 24.736], [0.337, 6.994, 23.0], [0.388, 8.396, 21.484], [7.338, 2.743, 26.744], [7.34, 9.434, 25.212], [9.087, 3.072, 24.928], [9.033, 5.93, 22.613], [9.089, 8.318, 24.928], [0.339, 9.433, 25.213], [7.334, 0.301, 26.686], [0.255, 4.496, 23.053], [7.629, 2.262, 17.478], [9.183, 1.981, 21.082], [9.086, 1.597, 26.314], [5.588, 3.071, 24.93], [2.076, 0.662, 22.654], [5.591, 5.6, 24.738], [2.056, 7.242, 21.131], [5.332, 5.804, 17.667], [0.315, 3.294, 21.404], [3.838, 1.701, 22.786], [3.842, 0.298, 26.685], [2.092, 3.068, 24.925], [0.34, 2.741, 26.737], [9.079, 0.531, 22.557], [5.587, 0.348, 24.726], [3.84, 7.993, 26.742], [7.261, 1.702, 22.723], [2.09, 8.318, 24.928], [3.949, 6.981, 22.773], [5.592, 6.847, 26.324], [4.84, 6.735, 20.355], [3.793, 3.196, 21.401], [5.588, 1.594, 26.315], [2.094, 4.476, 21.229], [3.808, 4.428, 23.095], [0.332, 0.301, 26.685], [5.628, 0.435, 22.523], [0.381, 1.751, 22.851], [2.088, 5.871, 22.666], [9.508, 0.694, 17.802], [5.871, 7.276, 15.248], [9.478, 9.854, 20.876], [7.337, 5.551, 26.702], [9.089, 6.848, 26.324], [3.837, 2.74, 26.744], [3.84, 4.185, 25.219], [2.087, 0.346, 24.732], [3.484, 8.8, 19.077], [3.84, 5.55, 26.694], [5.986, 2.877, 16.785], [5.837, 9.031, 17.329], [5.02, 8.704, 15.794], [7.654, 0.517, 16.191], [4.124, 0.184, 16.371], [4.218, 5.666, 18.997], [5.404, 9.581, 20.881], [6.211, 4.906, 15.664], [7.175, 6.923, 22.325], [10.303, 10.241, 13.542], [7.389, 4.457, 23.093], [9.762, 6.173, 18.077], [2.073, 8.296, 17.953], [0.943, 7.4, 16.639], [7.595, 3.183, 19.286], [1.216, 0.596, 15.174], [8.509, 8.621, 17.722], [0.326, 9.705, 23.095], [1.656, 9.647, 12.203], [2.017, 1.983, 20.882], [9.579, 7.496, 16.553], [3.249, 2.384, 14.954], [8.915, 4.745, 18.876], [4.927, 0.376, 18.858], [0.772, 8.49, 19.153], [2.61, 1.142, 16.125], [9.381, 7.177, 20.991], [7.504, 8.205, 20.346], [2.244, 1.975, 17.633], [8.994, 4.55, 21.083], [1.844, 9.989, 17.365], [9.68, 8.837, 15.367], [2.697, 6.385, 18.403], [0.631, 0.69, 19.28], [8.669, 6.339, 15.641], [7.591, 5.877, 19.368], [10.41, 3.666, 19.315], [5.15, 3.182, 13.304], [1.181, 7.911, 10.604], [5.181, 9.629, 14.128]]}, "structure_after_r2SCAN": {"cell_angstrom": [10.5, 10.5, 32.0], "elements": "O O Si O O O O Si O O O Si O O O Si O Si Si O O O O O O O Si O Si Si O O O Si O O Si O Si O Si O O O O Si O O Si O Si O O O O Si O O Si O O Si Si O O Si Si O Si Si O O O Hf O Hf O Hf Hf Hf Hf Hf O O O O O Hf O O O O O O O Hf O Hf O Hf O Hf O O Hf O Hf O Hf O O O Hf O O O O Hf O O O O O Hf O Hf Hf O O O Hf O Hf O O O O Hf O Hf O O O O O W O O W O La O La O O W O O O O O O O W O W La O W O La O O O O O La O O O O La O", "tags": "011101100111100111110100110110010101000001100110000011000111101100001101111222121222221211121211222122211122121111222122121211211211111122222121111111111111111111111111111111111111111", "positions_angstrom": [[8.967, 6.445, 8.296], [10.26, 3.689, 12.366], [1.294, 3.164, 12.033], [4.997, 6.862, 9.758], [9.405, 0.626, 8.182], [9.84, 8.35, 12.138], [9.174, 4.916, 10.397], [9.169, 3.607, 6.428], [5.308, 5.463, 5.469], [5.535, 10.495, 11.462], [7.463, 9.175, 12.626], [8.499, 8.836, 11.392], [2.988, 6.564, 11.433], [7.286, 8.563, 8.06], [1.901, 3.538, 7.709], [1.92, 0.422, 11.162], [8.735, 10.367, 10.802], [2.057, 4.309, 9.123], [9.628, 0.796, 9.785], [2.743, 9.705, 9.904], [4.008, 9.13, 7.549], [3.641, 4.679, 9.243], [6.119, 5.39, 7.901], [0.86, 5.498, 8.97], [5.199, 7.877, 12.136], [4.193, 3.777, 18.999], [3.455, 10.267, 8.545], [7.4, 0.296, 18.222], [4.574, 6.622, 11.323], [6.698, 5.622, 6.35], [3.082, 10.198, 5.387], [0.701, 0.585, 10.048], [2.336, 0.606, 7.721], [5.846, 9.301, 12.512], [7.866, 4.524, 6.002], [1.124, 1.571, 12.254], [9.377, 0.523, 6.556], [7.292, 7.122, 5.994], [1.704, 3.716, 6.107], [3.676, 7.601, 5.254], [1.979, 0.696, 6.126], [4.235, 4.97, 14.739], [7.559, 3.667, 12.079], [3.804, 6.419, 7.433], [4.608, 0.813, 9.067], [5.917, 3.69, 11.854], [3.294, 1.332, 11.239], [8.884, 2.026, 6.103], [8.414, 7.812, 8.971], [9.402, 3.874, 8.013], [4.685, 5.792, 8.625], [0.396, 0.261, 5.978], [1.614, 3.52, 10.46], [2.456, 3.797, 12.972], [2.661, 4.949, 5.544], [9.754, 5.168, 8.918], [0.123, 4.007, 5.745], [9.159, 2.28, 10.357], [8.488, 10.117, 17.137], [5.417, 5.221, 11.687], [7.719, 7.76, 10.454], [7.172, 8.71, 6.426], [9.014, 3.581, 11.303], [5.567, 2.601, 10.712], [8.358, 9.813, 6.057], [4.127, 9.036, 5.933], [3.829, 6.07, 5.851], [2.122, 2.226, 5.55], [3.76, 3.69, 13.949], [4.786, 1.169, 10.637], [5.762, 9.239, 5.76], [9.838, 8.505, 9.315], [3.662, 7.961, 16.038], [7.549, 2.93, 21.006], [8.895, 3.901, 16.854], [4.068, 9.218, 24.902], [0.566, 5.337, 26.381], [2.315, 1.382, 26.005], [3.927, 8.249, 21.017], [7.563, 3.974, 24.912], [5.835, 5.539, 22.358], [2.316, 6.634, 26.01], [9.306, 5.384, 24.43], [7.568, 7.782, 26.436], [9.304, 0.134, 24.418], [0.566, 7.78, 26.432], [4.071, 9.458, 22.714], [0.566, 3.971, 24.907], [7.585, 9.539, 22.666], [2.277, 9.62, 20.816], [5.686, 1.592, 20.508], [5.819, 8.104, 24.621], [5.829, 4.115, 20.947], [2.315, 5.383, 24.426], [0.57, 6.782, 22.7], [0.613, 8.172, 21.185], [7.563, 2.529, 26.434], [7.565, 9.22, 24.902], [9.312, 2.858, 24.618], [9.252, 5.715, 22.311], [9.315, 8.104, 24.618], [0.565, 9.219, 24.903], [7.56, 0.087, 26.376], [0.469, 4.284, 22.742], [7.904, 2.156, 17.069], [9.418, 1.768, 20.756], [9.311, 1.383, 26.004], [5.814, 2.857, 24.62], [2.313, 0.456, 22.354], [5.817, 5.386, 24.428], [2.29, 7.039, 20.831], [5.642, 5.617, 17.342], [0.548, 3.089, 21.109], [4.077, 1.503, 22.475], [4.067, 0.084, 26.375], [2.317, 2.854, 24.615], [0.566, 2.527, 26.427], [9.303, 0.319, 22.247], [5.813, 0.134, 24.416], [4.066, 7.779, 26.432], [7.496, 1.5, 22.396], [2.316, 8.104, 24.618], [4.189, 6.774, 22.443], [5.817, 6.633, 26.014], [5.123, 6.584, 20.015], [4.02, 3.005, 21.095], [5.814, 1.38, 26.005], [2.324, 4.273, 20.935], [4.048, 4.223, 22.784], [0.558, 0.086, 26.374], [5.866, 0.228, 22.229], [0.601, 1.535, 22.541], [2.324, 5.672, 22.358], [9.756, 0.589, 17.506], [6.152, 7.293, 14.967], [9.691, 9.634, 20.577], [7.562, 5.337, 26.392], [9.314, 6.634, 26.014], [4.062, 2.526, 26.434], [4.066, 3.971, 24.908], [2.313, 0.132, 24.422], [3.694, 8.644, 18.797], [4.066, 5.336, 26.384], [6.355, 2.84, 16.258], [6.031, 8.928, 17.14], [5.234, 8.649, 15.583], [8.04, 0.351, 15.761], [4.313, 0.11, 16.164], [4.518, 5.491, 18.666], [5.648, 9.392, 20.586], [6.462, 4.885, 15.226], [7.408, 6.707, 22.032], [10.268, 10.255, 13.556], [7.612, 4.231, 22.78], [9.968, 6.078, 17.871], [2.31, 8.112, 17.648], [1.199, 7.164, 16.367], [7.84, 3.009, 18.923], [1.359, 0.687, 15.025], [8.722, 8.514, 17.492], [0.551, 9.492, 22.789], [1.641, 9.679, 12.181], [2.248, 1.78, 20.603], [9.836, 7.324, 16.366], [3.405, 2.474, 15.006], [9.157, 4.56, 18.603], [5.134, 0.224, 18.605], [0.995, 8.291, 18.852], [2.788, 1.075, 15.999], [9.613, 6.949, 20.698], [7.718, 7.945, 20.007], [2.5, 1.756, 17.599], [9.196, 4.333, 20.777], [2.041, 9.798, 17.044], [9.978, 8.752, 15.273], [2.997, 6.224, 18.075], [0.818, 0.443, 19.047], [8.932, 6.236, 15.372], [7.801, 5.668, 19.092], [10.67, 3.543, 19.036], [5.174, 3.172, 13.215], [1.227, 7.894, 10.669], [5.298, 9.694, 13.997]]}, "run_times": ["melt and quench of 2 cells with the learned potential PET-MAD, 64 runs (183 atoms): 2,870 to 6,989 s each on 4 vCPUs (AMD EPYC, Intel Xeon).", "r²SCAN relaxation, 127 runs (183 atoms): 169 to 1,057 s each on 16 vCPUs (AMD EPYC, Intel Xeon).", "HSE06 single point, 3 runs (183 atoms): 567 to 1,254 s each on 16 vCPUs (AMD EPYC, Intel Xeon)."]}